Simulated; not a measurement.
{"formula": "SrPdBr5", "space_group": "C2/c", "property": "Bader charges", "method": {"name": "r²SCAN+rVV10, with Bader's analysis of the density", "program": "our DFT code", "known_error": "In our tests on over 100 crystals, our DFT code's and VASP's mean charges of an element differed by 0.01 e in the median, and by about 0.3 e at most, in perchlorates, where our DFT code's match a calculation with all the electrons."}, "notes": ["Sites are numbered by element in the order of the structure's list, and are given only where an element's atoms differ by 0.05 e or more.", "A Bader charge is not an oxidation state: in a salt it's usually smaller, and in an alloy it also counts how the atoms share the space.", "Our own script averages the atoms' charges, and gives any maximum of the density on a bond between two like atoms of a non-metal or metalloid to those atoms.", "The remaining notes are on the crystal's structure and ground state.", "r²SCAN+rVV10 can choose the wrong magnetic order, or give one to a crystal that really has none."], "caution": "The crystal's structure or ground state is in some doubt; see the notes after the results.", "structure": {"cell": {"a": 9.239, "b": 10.163, "c": 9.907, "beta": 111.77}, "sites": [["Sr", "4e", 0, 0.0679, 0.25], ["Pd", "4c", 0.25, 0.25, 0], ["Br", "4e", 0, 0.7675, 0.25], ["Br", "8f", 0.0693, 0.3218, 0.1158], ["Br", "8f", 0.2191, 0.0171, 0.0636]], "relaxed_in": "r²SCAN+rVV10", "starting_structure": "a calculated one from the Alexandria database"}, "values": {"mean_charges_e": {"Sr": 1.61, "Pd": 0.63, "Br": -0.45}, "charges_of_unlike_sites_e": {"Br1": -0.43, "Br2": -0.42, "Br3": -0.48}, "mean_basin_volumes_Å3": {"Sr": 20.3, "Pd": 15.3, "Br": 35.1}}, "ground_state": {"method": "r²SCAN+rVV10", "program": "our DFT code", "energy_above_hull_meV_per_atom": 40, "magnetic_order": "antiferromagnetic"}, "notes_on_the_results": {"notes": ["The basins leave out 2% of the cell, where the density is under 0.001 electrons per bohr³.", "The remaining notes are on the crystal's structure and ground state.", "In r²SCAN+rVV10, a gap as narrow as this crystal's is often half the real one, or less."]}, "run_times": {"this_property": ["Our DFT code, r²SCAN+rVV10 single point with Bader charges (28 atoms, 120 k-points, spin-polarised): 2.5 min on 16 vCPUs (Intel Xeon)."]}}